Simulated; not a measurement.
{"formula": "Y4PtAg3", "space_group": "Pmm2", "property": "relaxed structure and formation energy", "method": {"name": "r²SCAN", "program": "dft", "known_error": "On alloys and other crystals with few anions or none in our tests, it missed measured formation enthalpies by 0.05 eV per atom and volumes by 1.5% on average. Its competing phases and elements may have used any of our builds. Put on one zero, their energies agreed within 0.13 meV per atom in nine of ten, but about one magnetic run in fifty ended in another state."}, "notes": ["A learned potential took the relaxation's first steps, and DFT finished it. No distortion of lower symmetry was looked for, except any that an order of spins or orbitals brings, so the crystal may be unstable against one.", "The values with spin–orbit coupling rest on a further run, with no atom moved. All the others leave it out.", "The hull is built from a list of measured and predicted phases of these elements, in the same method. Most of those were relaxed by a learned potential and then loosely by DFT, which in a few left the potential's cell as it was.", "In our tests the cohesive energies of 22 transition metals missed by 0.4 eV per atom on average, and a compound carries its elements' errors in proportion.", "The states at the Fermi level are averaged over about 0.1 eV.", "A label such as Y1 counts that element's sites, in the structure's order.", "The formation energy is relative to hcp Y (ferromagnetic in r²SCAN, unlike the real metal; the moments lower that metal by about 40 meV per Y atom), fcc Pt and fcc Ag."], "structure": {"cell": {"a": 3.757, "b": 4.72, "c": 10.81}, "sites": [["Y", "1a", 0, 0, 0], ["Y", "1b", 0, 0.5, 0.2938], ["Y", "1c", 0.5, 0, 0.5256], ["Y", "1d", 0.5, 0.5, 0.7882], ["Pt", "1a", 0, 0, 0.7352], ["Ag", "1b", 0, 0.5, 0.5692], ["Ag", "1c", 0.5, 0, 0.2317], ["Ag", "1d", 0.5, 0.5, 0.0703]], "relaxed_in": "r²SCAN", "before_relaxation": {"source": "a guess, made by putting other elements into a known structure and scaling its cell", "space_group": "Pmm2", "cell": {"a": 3.952, "b": 4.605, "c": 10.741}, "sites": [["Y", "1a", 0, 0, 0], ["Y", "1b", 0, 0.5, 0.2807], ["Y", "1c", 0.5, 0, 0.503], ["Y", "1d", 0.5, 0.5, 0.7799], ["Pt", "1a", 0, 0, 0.719], ["Ag", "1b", 0, 0.5, 0.5629], ["Ag", "1c", 0.5, 0, 0.2116], ["Ag", "1d", 0.5, 0.5, 0.0701]]}}, "values": {"formation_energy_eV_per_atom": -0.572, "energy_above_hull_meV_per_atom": 15, "cohesive_energy_eV_per_atom": 4.42, "band_gap_eV": 0.0, "states_at_fermi_level_per_eV_per_atom": 0.68, "unenhanced_sommerfeld_coefficient_mJ_per_K2_per_mol_of_atoms": 1.6, "density_g_per_cm3": 7.57, "volume_Å3_per_atom": 23.97, "magnetic_order": "none", "formation_energy_with_spin_orbit_eV_per_atom": -0.568, "band_gap_with_spin_orbit_eV": 0.0, "states_at_fermi_level_with_spin_orbit_per_eV_per_atom": 0.68, "dimensions_of_bonding": 3, "is_polar": true, "nearest_neighbours_Å": {"Y–Pt": 2.86, "Ag–Ag": 2.94, "Pt–Ag": 2.96, "Y–Ag": 2.98}, "neighbours": {"Y1": "1 Pt at 2.86 Å and 6 Ag (4 at 3.11 and 2 at 3.13 Å)", "Y2": "7 Ag (1 at 2.98, 2 at 3.06 and 4 at 3.09 Å)", "Y3": "2 Pt at 2.94 Å, 5 Ag (4 at 3.05 and 1 at 3.18 Å) and 4 Y (2 at 3.69 and 2 at 3.76 Å)", "Y4": "3 Ag (2 at 3.02 and 1 at 3.05 Å), 4 Pt at 3.07 Å and 8 Y (2 at 3.69, 2 at 3.76 and 4 at 3.79 Å)", "Pt": "7 Y (1 at 2.86, 2 at 2.94 and 4 at 3.07 Å) and 2 Ag at 2.96 Å", "Ag1": "2 Pt at 2.96 Å and 7 Y (1 at 2.98, 2 at 3.02 and 4 at 3.05 Å)", "Ag2 and Ag3": "2 Ag at 2.94 Å and 7 Y at 3.05 to 3.18 Å"}, "shortest_distances_of_other_pairs_Å": {"Pt–Pt": 3.76}, "lowest_mixture_of_other_formulas": [{"formula": "YAg", "space_group": "Pm-3m", "share_of_atoms": 0.5, "formation_energy_eV_per_atom": -0.323, "structure_is_from": "the Materials Project"}, {"formula": "Y2PtAg", "space_group": "P2_1/m", "share_of_atoms": 0.5, "formation_energy_eV_per_atom": -0.851, "structure_is_by_analogy": true}], "energy_above_that_mixture_meV_per_atom": 15}, "notes_on_the_results": {"notes": ["Another structure of this formula, one from Alexandria in space group P4/mmm, lies 4 meV per atom above the crystal, which counts as a tie, and its volume is about 4% smaller.", "No lower state came from starting with parallel or opposed spins."]}, "run_times": {"relaxation_and_ground_state": ["The learned potential PET-MAD, first guess at the structure, which DFT may not use (8 atoms): 13 s on 4 vCPUs (AMD EPYC).", "r²SCAN single point, 10 runs (8 atoms): from 12 s (168 k-points, light settings) to 31 s (168 k-points, spin-polarised, light settings) on 4 vCPUs, summing to 4.1 min.", "r²SCAN single point, 2 runs (16 atoms, 96 k-points, spin-polarised, light settings): 18 to 20 s each on 16 vCPUs (AMD EPYC).", "r²SCAN relaxation (8 atoms, 210 k-points, 5 steps): 9 s on 16 vCPUs (AMD EPYC).", "r²SCAN single point with band energies (8 atoms, 240 k-points, bands at 214 k-points): 12 s on 16 vCPUs (AMD EPYC).", "r²SCAN single point with density of states (8 atoms, 96 k-points, 768-point k-mesh for the density of states): 24 s on 4 vCPUs (Intel Xeon).", "r²SCAN+SOC single point with density of states (8 atoms, 96 k-points, 768-point k-mesh for the density of states): 42 s on 16 vCPUs (Intel Xeon).", "Together these used 46 vCPU-minutes."]}}